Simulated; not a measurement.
{"formula": "Cu2CdSiS4", "space_group": "Pmn2_1", "property": "the gap, split-off energies, and Rashba and valley splittings of an insulator", "method": {"name": "a study of the band edges with spin–orbit coupling, starting from the crystal as relaxed in r²SCAN", "program": "dft", "settings": {"functional": "r2SCAN"}, "run_in": "r²SCAN with spin–orbit coupling", "as_run": ["The DFT code calculated the crystal again in r²SCAN with spin–orbit coupling, self-consistently and with no atom moved."], "in_general": "The DFT code finds the band edges self-consistently with spin–orbit coupling, on the ground state's structure. A Rashba or other linear coefficient is half the slope at which the spins' branches part, from where time reversal joins them. In r²SCAN, split-off energies lie typically 5% under the measurements in Carrier and Wei (arXiv:cond-mat/0403409). One giant Rashba splitting matches Sakano's photoemission (arXiv:1205.3005). The gaps are too narrow. The DFT code gives the levels and spins. Our own scripts take their differences and slopes, and take the crystal field out of a split-off energy by Hopfield's model."}, "notes": ["The DFT code calculated the crystal again in r²SCAN with spin–orbit coupling, self-consistently and with no atom moved."], "structure": {"cell": {"a": 7.611, "b": 6.44, "c": 6.239}, "sites": [["Cu", "4b", 0.2484, 0.1752, 0], ["Cd", "2a", 0, 0.3468, 0.4969], ["Si", "2a", 0, 0.6809, 0.9934], ["S", "2a", 0, 0.359, 0.9042], ["S", "2a", 0, 0.7086, 0.3361], ["S", "4b", 0.2238, 0.8405, 0.8653]], "relaxed_in": "r²SCAN", "starting_structure": "a calculated one from the Materials Project"}, "values": {"band_gap_with_spin–orbit_coupling_in_r²SCAN_in_eV": 1.43, "split-off_energy_of_the_valence_edge_in_r²SCAN_in_eV": null, "spin_splitting_at_the_valence_edge_in_r²SCAN_in_meV": 0, "linear_coefficient_of_the_valence_edge's_spin_splitting_in_r²SCAN_in_eV_Å": 0.09, "share_of_Rashba's_pattern_in_the_valence_edge's_spins_in_r²SCAN_in_%": 79, "share_of_the_valence_edge's_spins_on_one_axis_in_r²SCAN_in_%": 90, "overall_share_of_the_valence_edge's_spins_on_one_axis_in_r²SCAN_in_%": 90, "split-off_energy_of_the_conduction_edge_in_r²SCAN_in_eV": null, "spin_splitting_at_the_conduction_edge_in_r²SCAN_in_meV": 0, "linear_coefficient_of_the_conduction_edge's_spin_splitting_in_r²SCAN_in_eV_Å": 0.02, "share_of_Rashba's_pattern_in_the_conduction_edge's_spins_in_r²SCAN_in_%": 0, "share_of_the_conduction_edge's_spins_on_one_axis_in_r²SCAN_in_%": null, "overall_share_of_the_conduction_edge's_spins_on_one_axis_in_r²SCAN_in_%": null, "valley_splitting_of_the_valence_edge_in_r²SCAN_in_meV": 0}, "notes_on_the_results": {"notes": ["Band gap with the coupling: 1.43 eV, direct, at Γ, against 1.44 eV without it.", "Without the coupling, neither edge is a threefold level that lies clear of the other bands, so no split-off energy is given.", "Spins at the valence edge: the band's two branches lie within 1 meV of each other. Near Γ they part by 2αk, with a linear coefficient α of 0.09 eV Å along [1 0 0], under 0.05 along [0 1 0], and next to nothing at right angles to both. The spins keep mostly to one axis, along [0 1 0]. Their component along it makes up 90% of their squared length, with each direction of k weighted by its splitting squared. Rashba's pattern makes up 79% of the spins' squared length, with the same weights.", "Spins at the conduction edge: the band's two branches lie within 1 meV of each other. Near Γ they have no splitting that is linear in k, or one with a coefficient under 0.05 eV Å. The fit gives about 0.018, which is too small for this tool to resolve."]}, "run_times": {"this_calculation": ["r²SCAN+SOC single point with band energies (16 atoms, 36 k-points, with a search for the band edges over many further k-points): 2.0 min on 16 vCPUs (Intel Xeon)."]}}